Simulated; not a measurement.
{"defect": "interstitial O", "place": "0.6 Å into the Si from interface 1, Si(111) under SiO₂", "stack": "SiO₂ on Si(111)", "series": ["interstitial O in a stack of SiO₂ on Si(111), by its depth at interface 1, Si(111) under SiO₂"], "model": "The clean cell has 273 atoms and is 11.5 × 13.3 Å in the plane. It repeats 18 Å of Si and 12 Å of amorphous SiO₂, with no vacuum. In the plane the Si has r²SCAN's lattice constant (a = 5.444 Å). The film is one small, fully bonded network of about 2.3 g/cm³, which stands in for the glass. The channel's atoms with one, two and three bonds to O number 10, 1 and 0 at interface 1, and 10, 0 and 0 at interface 2. The cell is one of 48 networks that were annealed by switching bonds under a model of springs, with six H atoms on chosen sorts of site. The learned potential PET-MAD relaxed the lowest, and r²SCAN chose among eight for a low energy, a clean gap, a small field in the channel and a usual density. The cell was aged until 47 anneals and pushes with PET-MAD proposed nothing that r²SCAN put 0.01 eV lower. r²SCAN then relaxed its atoms and its period. A real interface has many local structures, and this is only one.", "method": "Plane-wave PAW DFT in our DFT code, with waves that fade out about a cutoff of 510 eV and end at 561, the one k-point (¼, ¼, ¼) and 0.01 eV of Gaussian smearing. The meta-GGA r²SCAN and the screened hybrid HSE06 each relaxed all the atoms, at a fixed lattice. The learned potential PET-MAD, which knows no charge, relaxed 142 starts near this site and proposed 20 forms. Rough neutral single points, and then the relaxed states' orbitals, suggested which charges could be stable with the Fermi level between about -1.6 and 2.7 eV on HSE06's scale below. No charge past ±4 was tried, nor past ±2 in a cell that differs from the clean one only by an O atom or an added H. r²SCAN relaxed the likeliest forms, and some that were built by rule, with the charge +1, 0, −1 or −2. In each charge that it held, it also relaxed any new form among the lowest two that another learned potential found from those forms and 32 or more distortions. That search had two rounds, whose starts and forms are counted together, repeats included. The second had more and other distortions, and handed up to twice as many forms to r²SCAN. HSE06 relaxed the lowest of them and further starts, with the charge +1, 0, −1 or −2. Each charge's lowest state was then solved again, in every functional, with a free spin and a search for lower electronic states. A charge counts only if it stays at the defect. Its periodic images are removed by this study's own solution of Komsa and Pasquarello's model, with a Gaussian charge and a fitted dipole between layers of calculated permittivity, lined up at the far atoms. As a check, HSE06 relaxed each state again in a cell of twice the area, without that search. A layer's band edges are calculated apart, in the same functional on a k-mesh, and lined up by the potential at its inner atoms. They are the bulk material's, and lack a thin layer's confinement, though a monolayer's are those of the lone sheet. A crystal's have r²SCAN's shift from spin–orbit coupling, which nothing else has, and a glass's lie in the tails of its bands. No energy has vibrations or temperature.", "known_errors": "Against 10 measured levels of dangling bonds at Si and SiC under SiO₂, HSE06 was 0.58 eV off on average (28% of the gap). That failed our check, as it did no better between like cases than predicting no change. On Si its +1/0 levels were on average 0.31 eV too low (28%), and its 0/−1 levels 0.13 eV too high (12%). On SiC those of a C adatom over a second-layer C, which may not be the measured centre, were 2.01 eV too high (62%). Against 46 measured levels of main-group defects in bulk crystals, placed in the middle of such stacks' channels, HSE06 gave a value for 43, and was 0.13 eV off on average (7% of the gap). That missed our marks, but beat predicting no change between like cases. Against 24 measured levels of transition metals placed likewise, HSE06 was 0.18 eV off on average (13% of the gap). That passed our check. Against 9 measured levels in insulators, which are less surely assigned, HSE06 gave a value for 7, and was 0.54 eV off on average (8% of the insulator's calculated gap), mostly too low. That missed our marks, but beat predicting no change between like cases. Against 36 measured valence offsets at insulators, HSE06 was 0.73 eV off on average (36% of their size), mostly too low. That missed our marks, but beat predicting no change between like cases. HSE06's isotropic hyperfine couplings were a median of 22% from 9 measured ones. That missed our marks, but beat predicting no change between like cases. This stack's HSE06 barrier for holes from Si into amorphous SiO₂, as a mean over its interfaces, is 0.90 eV (20%) under the median of 4 laboratories' measurements. This stack's HSE06 barrier for electrons from the valence edge of Si into amorphous SiO₂, as a mean over its interfaces, is 0.34 eV (8%) under the median of 2 laboratories' measurements. A 4×4 k-mesh moved r²SCAN's formation energies of seven defects by up to 0.03 eV (about 1%) in a stack on Si that is 12 Å wide, and a Si vacancy's by 0.18 eV (about 5%) in one of 11 Å. The search for forms had one round unless the method says two, and it can miss a lower one, above all in a glass. After one round, a harder search put some charge over 0.1 eV lower in r²SCAN in 18 of 70 random defects, by 0.55 eV on average (19% of those formation energies) and up to 1.3. After two, a third round did so in 8 of 50 others, by 0.47 eV on average (23% of those formation energies) and up to 1.0. A state with fewer than two unpaired electrons had our DFT code's light search for lower electronic states, and its standard one lowered none of 180 such states. In 139 defects, VASP's r²SCAN levels on the same structures differed by 0.02 eV on average (0.8% of the first layer's HSE06 gap).", "notes": ["In HSE06's charge −1 the defect's rebonding has left Si125 short of a bond, about 5 Å away and 1.7 Å into the Si from interface 1, Si(111) under SiO₂. A carrier on such an atom counts as staying at the defect, but the place given and the model of the images don't follow it there. ", "In charge −2 it lies 0.6 Å into the amorphous SiO₂ from interface 1, Si(111) under SiO₂.", "At a level outside the gap of Si, one of the two charges would in time give its carrier to those bands. It stays at the defect here, since this thin cell's gap is wider or its own atoms hold it."], "conventions": "Edges, levels and orbitals count from each functional's own valence edge of Si, where that layer comes nearest to the defect. A formation energy has the Fermi level there, and exchanges atoms with O₂ molecules. Atoms keep their numbers in the clean stack. The near atoms' places count from the defect's centre, with z across the layers. Each is at its periodic image nearest that, so a bond may cross the cell's edge. An IAO charge is an atom's charge in our DFT code's intrinsic atomic orbitals. A distortion includes any shift of whole layers against each other, which so small a cell can exaggerate.", "band_edges_eV": {"HSE06": {"Si": {"valence": 0.0, "conduction": 1.13}, "amorphous SiO₂": {"valence": -3.5, "conduction": 3.97}}, "HISS": {"Si": {"valence": 0.0, "conduction": 1.41}, "amorphous SiO₂": {"valence": -4.0, "conduction": 4.55}}, "TASK": {"Si": {"valence": 0.0, "conduction": 1.0}, "amorphous SiO₂": {"valence": -3.27, "conduction": 5.23}}, "r²SCAN": {"Si": {"valence": 0.0, "conduction": 0.76}, "amorphous SiO₂": {"valence": -2.93, "conduction": 3.43}}, "G₀W₀ from HSE06, in the bulk crystal, on HSE06's scale, with no like correction to the defect's levels": {"known_error": "G₀W₀'s edges aren't shown to be better than the hybrids'. It has no vertex terms or vibrations, its gap of Si is 1.41 eV, or 26% over the 1.12 measured at room temperature, and a start from r²SCAN made seven crystals' gaps 6 to 15% narrower.", "Si": {"valence": -0.55, "conduction": 0.86}}}, "lowest held charges as the Fermi level rises through the gap of Si": {"HSE06": ["0"], "HISS": ["0"], "TASK": ["0"], "r²SCAN": ["0"]}, "charge_transition_levels": [{"charges": "0/−1", "eV": {"HSE06": 3.62, "HISS": 4.13, "TASK": 3.63, "r²SCAN": 3.2}, "against Si": {"over the conduction edge": ["HSE06", "HISS", "TASK", "r²SCAN"]}, "in_HSE06": {"both_charges_can_be_the_lowest": false, "mass_weighted_distortion_angstrom_root_u": 13.0, "note": "The two charges differ in their bonds, so the distortion and any relaxation energy include that rebonding, which may have a barrier.", "from the edges of Si, eV": {"over_valence": 3.62, "under_conduction": -2.49}, "from the edges of amorphous SiO₂, eV": {"over_valence": 7.12, "under_conduction": 0.36}, "eV in a cell of twice the area": 3.65}}, {"charges": "0/−2", "eV": {"HSE06": 2.43, "HISS": 2.83, "TASK": 2.31, "r²SCAN": 2.1}, "against Si": {"over the conduction edge": ["HSE06", "HISS", "TASK", "r²SCAN"]}, "in_HSE06": {"both_charges_can_be_the_lowest": true, "mass_weighted_distortion_angstrom_root_u": 10.0, "note": "The two charges differ in their bonds, so the distortion and any relaxation energy include that rebonding, which may have a barrier.", "from the edges of Si, eV": {"over_valence": 2.43, "under_conduction": -1.3}, "from the edges of amorphous SiO₂, eV": {"over_valence": 5.93, "under_conduction": 1.54}, "eV in a cell of twice the area": 2.46}}, {"charges": "−1/−2", "eV": {"HSE06": 1.24, "HISS": 1.53, "TASK": 1.0, "r²SCAN": 0.99}, "against Si": {"over the conduction edge": ["HSE06", "HISS", "r²SCAN"], "in the gap": ["TASK"]}, "in_HSE06": {"both_charges_can_be_the_lowest": false, "mass_weighted_distortion_angstrom_root_u": 17.5, "note": "The two charges differ in their bonds, so the distortion and any relaxation energy include that rebonding, which may have a barrier.", "from the edges of Si, eV": {"over_valence": 1.24, "under_conduction": -0.12}, "from the edges of amorphous SiO₂, eV": {"over_valence": 4.74, "under_conduction": 2.73}, "eV in a cell of twice the area": 1.28}}], "U = E(q+1) + E(q−1) − 2E(q), in eV, by q": {"−1": {"HSE06": -2.37, "HISS": -2.6, "TASK": -2.63, "r²SCAN": -2.21}}, "charge_states": [{"charge": "0", "formation_energy_eV": {"HSE06": -3.76, "HISS": -4.07, "r²SCAN": -3.92}, "in_HSE06": {"net_spin_moment_mu_B": 0, "atoms": [{"atom": "O274", "bonds_angstrom": {"Si139": 1.622, "Si129": 1.652}, "bond_angles_degrees": [135.6], "iao_charge": -0.89}, {"atom": "Si129", "bonds_angstrom": {"O274": 1.652, "Si135": 2.322, "Si144": 2.334, "Si117": 2.392}, "bond_angles_degrees": [98.1, 100.6, 109.4, 111.2, 116.1, 121.2], "iao_charge": 0.53, "iao_charge_in_the_clean_stack": -0.07}, {"atom": "Si139", "bonds_angstrom": {"O274": 1.622, "O228": 1.642, "Si128": 2.312, "Si131": 2.323}, "bond_angles_degrees": [104.5, 105.5, 108.2, 109.4, 110.4, 118.4], "iao_charge": 1.05, "iao_charge_in_the_clean_stack": 0.58}], "new_bonds_angstrom": {"Si129–O274": 1.65, "Si139–O274": 1.62}, "broken_bonds_angstrom": {"Si129–Si139": 3.03}, "largest_move_of_a_host_atom_angstrom": {"within 5 Å": 0.43, "beyond": 0.28}, "included_correction_for_periodic_images_eV": 0.0, "near_atoms_angstrom": {"O274": [0.0, 0.0, 0.0], "Si139": [-1.41, -0.77, -0.23], "Si129": [1.14, 0.68, -0.98], "O228": [-2.08, -1.12, 1.23], "Si144": [0.98, 2.87, -0.19], "Si135": [3.03, -0.51, -0.33], "O232": [0.99, 2.66, 1.45], "Si131": [-0.96, -2.82, -1.22], "O199": [1.66, -1.18, 2.53], "Si128": [-2.94, 0.63, -1.24], "Si117": [0.94, 0.6, -3.36], "Si146": [3.13, -0.62, 2.02], "Si178": [0.88, -2.6, 2.7], "Si138": [1.0, -3.74, -0.26], "O208": [-0.72, -2.52, 2.89], "Si186": [-2.18, -2.42, 2.2], "O217": [1.12, -3.54, 1.38]}}, "change of HSE06's formation energy in a cell of twice the area, eV": -0.07, "higher_forms_without_the_electronic_search": {"r²SCAN": [{"eV_higher": 0.77, "net_spin_moment_mu_B": 0, "new_bonds_angstrom": {"Si125–Si129": 2.39, "Si129–Si130": 2.39, "Si135–Si144": 2.4, "Si139–O274": 1.62, "Si144–O274": 1.62}, "broken_bonds_angstrom": {"Si125–Si144": 3.79, "Si129–Si135": 3.82, "Si129–Si139": 4.14, "Si130–Si144": 3.93}}, {"eV_higher": 1.5, "net_spin_moment_mu_B": 0, "new_bonds_angstrom": {"Si125–Si129": 2.5, "Si139–O274": 1.63, "Si144–O274": 1.64}, "broken_bonds_angstrom": {"Si125–Si144": 3.52, "Si129–Si139": 4.02}}, {"eV_higher": 2.66, "net_spin_moment_mu_B": 0, "new_bonds_angstrom": {"Si142–O274": 1.68, "Si144–O274": 1.67}, "broken_bonds_angstrom": {"Si125–Si144": 3.45, "Si132–Si142": 2.95}}, {"eV_higher": 3.34, "net_spin_moment_mu_B": 0, "new_bonds_angstrom": {"Si139–O274": 1.6, "Si155–O274": 1.89}, "broken_bonds_angstrom": {"Si131–Si139": 3.68}}, {"eV_higher": 5.0, "net_spin_moment_mu_B": 0, "new_bonds_angstrom": {"Si139–O274": 1.7, "O228–O274": 1.48}, "broken_bonds_angstrom": {"Si139–O228": 2.51}}]}}, {"charge": "−1", "formation_energy_eV": {"HSE06": -0.14, "HISS": 0.06, "r²SCAN": -0.72}, "in_HSE06": {"net_spin_moment_mu_B": 1, "atoms": [{"atom": "O274", "bonds_angstrom": {"Si144": 1.666, "Si142": 1.706}, "bond_angles_degrees": [117.6], "iao_charge": -0.93}, {"atom": "Si125", "bonds_angstrom": {"Si113": 2.338, "Si136": 2.34, "Si141": 2.344}, "bond_angles_degrees": [103.5, 104.5, 104.7], "iao_charge": -0.21, "iao_charge_in_the_clean_stack": -0.13}, {"atom": "Si144", "bonds_angstrom": {"O232": 1.658, "O274": 1.666, "Si129": 2.344, "Si130": 2.368}, "bond_angles_degrees": [86.3, 98.4, 104.0, 112.0, 116.9, 128.1], "iao_charge": 0.98, "iao_charge_in_the_clean_stack": 0.58}], "new_bonds_angstrom": {"Si142–O274": 1.71, "Si144–O274": 1.67}, "broken_bonds_angstrom": {"Si125–Si144": 3.28}, "largest_move_of_a_host_atom_angstrom": {"within 5 Å": 0.91, "beyond": 0.15}, "hirshfeld_spins": {"Si125": 0.29, "Si132": 0.15, "Si130": 0.1, "Si142": 0.07}, "hyperfine_couplings_MHz": [{"atom": "Si125", "isotope": "Si-29", "isotropic": -196.3, "principal_values": [-269.5, -160.3, -159.0]}, {"atom": "Si132", "isotope": "Si-29", "isotropic": -77.5, "principal_values": [-122.7, -55.9, -54.0]}, {"atom": "Si144", "isotope": "Si-29", "isotropic": -57.9, "principal_values": [-65.6, -54.5, -53.5]}, {"atom": "Si130", "isotope": "Si-29", "isotropic": -26.8, "principal_values": [-52.6, -14.6, -13.3]}], "included_correction_for_periodic_images_eV": 0.08, "near_atoms_angstrom": {"Si129": [0.81, 0.46, -0.93], "Si139": [-1.21, -0.74, -0.38], "O228": [-1.74, -1.06, 1.18], "Si144": [0.15, 2.4, 0.2], "O274": [-1.32, 2.0, 0.86], "Si135": [2.89, -0.49, -0.33], "O199": [1.57, -1.16, 2.5], "O232": [1.0, 2.62, 1.61], "Si128": [-2.94, 0.58, -1.24], "Si131": [-0.93, -2.85, -1.26], "Si117": [0.92, 0.62, -3.33], "Si146": [3.04, -0.61, 1.99], "Si142": [-2.72, 2.54, 0.05], "Si186": [-2.08, -2.33, 2.14], "Si178": [0.88, -2.63, 2.68], "Si138": [1.03, -3.76, -0.29], "O217": [1.11, -3.54, 1.36], "O208": [-0.71, -2.6, 2.95], "Si130": [-1.02, 4.03, -1.06], "Si125": [2.77, 3.92, -1.09], "Si141": [4.73, 2.85, -0.41], "Si113": [2.9, 3.98, -3.42], "Si136": [3.08, 6.16, -0.47]}}, "change of HSE06's formation energy in a cell of twice the area, eV": -0.04, "higher_forms_without_the_electronic_search": {"HSE06": [{"eV_higher": 0.36, "net_spin_moment_mu_B": 1, "new_bonds_angstrom": {"Si139–O274": 1.61, "Si178–O274": 1.87}, "broken_bonds_angstrom": {"Si129–Si139": 3.06}}], "r²SCAN": [{"eV_higher": 0.3, "net_spin_moment_mu_B": 1, "new_bonds_angstrom": {"Si139–O274": 1.62, "Si178–O274": 1.77}, "broken_bonds_angstrom": {"Si128–Si139": 3.07}}, {"eV_higher": 0.38, "net_spin_moment_mu_B": 1, "new_bonds_angstrom": {"Si139–O274": 1.62, "Si178–O274": 1.86}, "broken_bonds_angstrom": {"Si129–Si139": 3.02}}]}}, {"charge": "−2", "formation_energy_eV": {"HSE06": 1.1, "HISS": 1.59, "r²SCAN": 0.27}, "in_HSE06": {"net_spin_moment_mu_B": 0, "atoms": [{"atom": "O274", "bonds_angstrom": {"Si139": 1.659, "Si178": 1.754}, "bond_angles_degrees": [141.5], "iao_charge": -0.95}], "new_bonds_angstrom": {"Si139–O274": 1.66, "Si178–O274": 1.75}, "largest_move_of_a_host_atom_angstrom": {"within 5 Å": 1.23, "beyond": 0.31}, "included_correction_for_periodic_images_eV": 0.38, "near_atoms_angstrom": {"Si139": [-0.83, -0.86, 0.14], "Si129": [0.92, 0.49, -0.99], "O274": [0.36, -1.18, 1.25], "O228": [-2.15, -1.15, 1.19], "Si144": [0.93, 2.71, -0.22], "Si128": [-2.63, 0.5, -1.07], "Si135": [2.96, -0.47, -0.32], "O232": [0.94, 2.56, 1.44], "Si131": [-0.87, -2.79, -1.16], "Si178": [0.81, -2.35, 2.48], "Si117": [0.98, 0.61, -3.36], "O199": [2.15, -1.31, 2.83], "Si146": [3.33, -0.58, 2.0], "Si138": [1.06, -3.78, -0.22], "Si186": [-2.22, -2.43, 2.2], "O208": [-0.81, -2.59, 2.93], "O217": [1.17, -3.6, 1.4]}}, "change of HSE06's formation energy in a cell of twice the area, eV": 0.0, "higher_forms_without_the_electronic_search": {"HSE06": [{"eV_higher": 0.05, "net_spin_moment_mu_B": 0, "new_bonds_angstrom": {"Si142–O274": 1.73, "Si144–O274": 1.69}, "broken_bonds_angstrom": {"Si125–Si144": 3.01}}], "r²SCAN": [{"eV_higher": 0.04, "net_spin_moment_mu_B": 0, "new_bonds_angstrom": {"Si142–O274": 1.73, "Si144–O274": 1.7}, "broken_bonds_angstrom": {"Si125–Si144": 3.01}}]}}], "to_add_to_HSE06's_formation_energies_eV": {"with O from amorphous SiO₂ that is in equilibrium with the element Si": 4.29}, "charges_tried_and_not_held": {"HSE06": {"+1": "a hole lay in the stack's own filled states, wholly or in part"}, "r²SCAN": {"+1": "a hole lay in the stack's own filled states, wholly or in part"}}, "agreement_of_the_functionals": {"formation_energies_of_one_sign": "2 of 3"}, "run_times": ["r²SCAN relaxation in our DFT code, 19 runs (273 to 274 atoms): 68 to 365 s each on 16 vCPUs (AMD EPYC, Intel Xeon, Intel Xeon 6975P-C).", "search of the defect's forms with the learned potential PET-MAD, 2 runs (274 atoms): 742 to 1,943 s each on 16 vCPUs (AMD EPYC).", "r²SCAN single point with a search for lower states in our DFT code, 5 runs (273 to 274 atoms): 159 to 391 s each on 16 vCPUs (AMD EPYC, AMD EPYC 9755, Intel Xeon, Intel Xeon Platinum 8375C).", "r²SCAN rough single points on the proposed forms in our DFT code, 6 runs (274 atoms): 90 to 238 s each on 16 vCPUs (AMD EPYC, Intel Xeon).", "relaxations with a learned potential, and not DFT, 6 runs (274 atoms): 5 to 12 s each on one shared H100.", "HSE06 relaxation in our DFT code, 7 runs (273 to 274 atoms): 340 to 1,893 s each on 16 vCPUs (AMD EPYC, AMD EPYC 9755).", "HSE06 single point with a search for lower states in our DFT code (273 atoms): 35 s on one H200.", "HSE06 single point with a search for lower states in our DFT code, 3 runs (274 atoms): 36 to 40 s each on one H100.", "HISS single point with a search for lower states in our DFT code, 3 runs (274 atoms): 50 to 55 s each on one H100.", "HISS single point with a search for lower states in our DFT code (273 atoms): 85 s on one H200.", "TASK single point with a search for lower states in our DFT code, 3 runs (274 atoms): 12 to 15 s each on one H100.", "TASK single point with a search for lower states in our DFT code (273 atoms): 125 s on 16 vCPUs (AMD EPYC).", "r²SCAN relaxation in our DFT code (273 atoms): 12 s on one H100.", "HSE06 relaxation in our DFT code (546 atoms): 43 s on one H200.", "HSE06 relaxation in our DFT code, 3 runs (547 atoms): 40 to 97 s each on one H100."]}